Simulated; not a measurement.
{"formula": "SrFeRhO6", "space_group": "P312", "property": "piezoelectric response", "method": {"name": "r²SCAN+U (U = 2.5 eV on Fe), from the Berry phases and stresses of strained cells, the Born charges and the vibrations at Γ, at 0 K, with those charges from Berry phases, and with the electronic permittivity in HSE06, in its magnetic order and averaged over that order's domains", "program": "dft", "known_error": "In our tests of r²SCAN on three crystals like wurtzite, d₃₃ was 2 to 20% from the measured one, and a soft crystal's coefficients, or those whose electrons' and atoms' parts largely cancel, can be much further off; none of those tests was on a magnet."}, "notes": ["Perturbation theory here doesn't take r²SCAN with spin, so the electronic permittivity, on which k² and g rest in part, is HSE06's. In our tests HSE06's electronic permittivity was 5% below the measured one in MnO, and 7 to 25% below PBEsol+U's in four oxides.", "The coefficients are the independent ones of one structural domain, in Voigt's notation, with x along a and y in the plane of a and b. e is for a held strain, and d for a free crystal. Both change sign in the inverted crystal.", "The remaining notes are on the crystal's structure and ground state.", "r²SCAN+U can choose the wrong magnetic order, or give one to a crystal that really has none."], "caution": "Some of these results are doubtful; see the notes after them.", "values": {"largest_longitudinal_e_C_per_m2": 0.21, "largest_longitudinal_d_pC_per_N": 2.3, "largest_shear_d_pC_per_N": 4.9, "size_of_hydrostatic_d_pC_per_N": 0.0, "largest_longitudinal_g_mV_m_per_N": 12.6, "largest_thickness_coupling_k2_percent": 0.1, "largest_shear_thickness_coupling_k2_percent": 0.5, "largest_clamped_film_e31f_C_per_m2": 0.32, "largest_harvesting_figure_GPa": 0.55, "e_C_per_m2": {"e14": 0.0, "e22": -0.21}, "d_pC_per_N": {"d14": -2.1, "d22": -2.3}, "elastic_constants_GPa": {"C11": 213, "C12": 106, "C13": 61.2, "C33": 113, "C44": 40.0, "C15": -17.5}}, "structure": {"cell": {"a": 5.058, "c": 5.317}, "sites": [["Sr", "1a", 0, 0, 0], ["Fe", "1d", "1/3", "2/3", 0.5], ["Rh", "1f", "2/3", "1/3", 0.5], ["O", "6l", 0.0121, 0.3897, 0.6983]], "relaxed_in": "r²SCAN+U (U = 2.5 eV on Fe)", "starting_structure": "a calculated one from the Alexandria database"}, "ground_state": {"method": "r²SCAN+U", "program": "dft", "energy_above_hull_meV_per_atom": 98, "magnetic_order": "antiferromagnetic"}, "notes_on_the_results": {"notes": ["Those differ slightly, which adds to the error of any difference between the runs, and can by itself fail a check.", "The longitudinal e is largest in size along the lattice's [1 −1 0], at −0.21 C/m². Of that, −0.03 comes from the electrons with the atoms held, and −0.18 from the atoms' shifts, to which the vibration at 490 cm⁻¹ (77% O and 15% Fe, by kinetic energy) gives −0.28.", "A plate's most nearly longitudinal thickness vibration has a coupling k² of up to 0.1%, with the plate's normal along the lattice's [1 −1 0]. Along it, the static permittivity with the cell held is 20.6, and the stiffness against stretching is 213 GPa. A shear thickness vibration's k² is up to 0.5%, with the normal along (x, y, z) = (−0.95, 0.00, 0.30). Its motion is along (x, y, z) = (0.00, 1.00, 0.00), with an e of 0.19 C/m² in size and a stiffness at zero field of 42.3 GPa. The static permittivity along that normal is 19.5.", "In a film that its substrate holds in the plane, the transverse coefficient e₃₁,f, which is the charge on its faces for a stretch in the plane, is up to 0.32 C/m² in size, with the film's normal along the lattice's [1 −1 0]. With that normal, e₃₁,f is +0.32 C/m² for a stretch along (x, y, z) = (0.50, 0.86, −0.08), against +0.06 for one across that. Of the +0.32, +0.06 comes from the electrons with the atoms held, and +0.26 from the atoms' shifts, to which the vibration at 490 cm⁻¹ (77% O and 15% Fe, by kinetic energy) gives +0.48. The harvesting figure e₃₁,f²/ε is up to 0.55 GPa, with the normal along the lattice's [1 −1 0], where the film's relative permittivity is 20.7.", "In size, the largest longitudinal d is 2.3 pC/N, along the lattice's [1 −1 0]. The largest voltage coefficient g of a plate with electrodes on its faces, which is d over the free crystal's permittivity, both along its normal, is 12.6 mV m/N, along the lattice's [1 −1 0]. The largest shear coefficient of any cut is 4.9 pC/N in size, with the field along (x, y, z) = (−0.98, 0.00, 0.21), and the shear in a plane that contains the field. The crystal isn't polar, so an equal pressure on all sides gives no polarisation.", "For comparison, the crystal was relaxed again and calculated wholly in PBEsol, with a U of 3.5 eV on Fe and 3.5 eV on Rh. Its volume there is 1.5% smaller. Its gap on the k-mesh is then 0.58 eV. That gives a largest longitudinal e of 0.15 C/m² and d of 1.7 pC/N. That relaxation, and any run in PBEsol with phonons or Berry phases, count in this record's times, but not in its values.", "The remaining notes are on the crystal's structure and ground state.", "The crystal's relaxation began in space group C2 with 9 atoms in the primitive cell, and ended within 0.03 Å of the higher symmetry of space group P312.", "Against the structure on which the magnetic orders were first compared, the lowest one's relaxation strains the crystal by up to 1.6% and shifts atoms by up to 0.07 Å.", "The crystal has moments on Rh, which has no U, and in our tests on such compounds the gap in r²SCAN+U was typically a third of HSE06's.", "The ground state leaves out spin–orbit coupling, which is strong on Rh, and can change or remove the moments, and with them the order and any gap."]}, "run_times": {"this_property": ["r²SCAN+U finite-difference Γ-point phonons with their ground state (18 atoms, 180 k-points, spin-polarised): 6.2 min on 16 vCPUs (AMD EPYC).", "r²SCAN+U single point with Berry-phase polarisation, 2 runs (18 atoms, spin-polarised): 2.9 min (256 k-points) and 3.2 min (405 k-points) on 16 vCPUs (Intel Xeon).", "r²SCAN+U single point with Berry-phase polarisation, 38 runs (18 atoms, spin-polarised): from 18 s (256 k-points) to 3.8 min (405 k-points) on 16 vCPUs, summing to 53 min.", "HSE06 single point (18 atoms, 30 k-points, spin-polarised): 23 min on 16 vCPUs (Intel Xeon).", "HSE06 DFPT permittivity and Born charges with their ground state (18 atoms, 30 k-points, further k-points of its own for the field's response, spin-polarised): 19 min on 32 vCPUs (Intel Xeon).", "PBEsol+U single point, 6 runs (18 atoms, spin-polarised): from 12 s (24 k-points, light settings) to 61 s (192 k-points) on 4 vCPUs (Intel Xeon), summing to 2.9 min.", "PBEsol+U search for the lowest filling of the orbitals, 2 runs (18 atoms, 12 k-points, spin-polarised, light settings): 13 to 20 s each on 4 vCPUs (Intel Xeon).", "PBEsol+U relaxation (18 atoms, 108 k-points, spin-polarised, 5 steps): 25 s on 16 vCPUs (Intel Xeon).", "PBEsol+U single point with band energies, 3 runs (18 atoms, 192 k-points, spin-polarised): from 23 s (bands at 30 k-points) to 41 s (bands at 141 k-points) on 16 vCPUs (Intel Xeon), summing to 92 s.", "PBEsol+U DFPT Γ-point phonons, permittivity and Born charges with their ground state (18 atoms, 192 k-points, 384-point k-mesh for the field's response in a reduced basis, spin-polarised): 3.7 h on 16 vCPUs (Intel Xeon).", "PBEsol+U single point with Berry-phase polarisation (18 atoms, 405 k-points, spin-polarised): 3.8 min on 16 vCPUs (Intel Xeon).", "PBEsol+U single point with Berry-phase polarisation, 8 runs (18 atoms, 405 k-points, spin-polarised): 19 to 85 s each on 16 vCPUs, summing to 7.5 min.", "Together these used 96 vCPU-hours."]}}